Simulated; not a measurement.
{"formula": "Cu2ZrTeSeS", "space_group": "C2/m", "property": "lattice thermal conductivity", "of": {"temperature_K": 600}, "method": {"name": "the phonons' Boltzmann equation with three-phonon, four-phonon and isotope scattering, and wave-like tunnelling between branches, on forces from r²SCAN", "program": "The DFT code, phono3py 4.13 and FourPhonon 1.3, with our own scripts for the force constants", "known_error": "In our tests near 300 K, some in PBEsol, crystals that were too anharmonic for this method or had imaginary modes came out at 0.3 to 4 times the measured value."}, "notes": ["Se and S are ordered here on sites with like surroundings, over which a real sample may mix them at random. The conductivity is the ordered model's. Scattering by disorder is left out, so the disordered alloy's may be several times lower, above all where it mixes unlike masses.", "An element's sites are numbered in the order in which the structure lists them.", "Wavevectors q are in the reciprocal axes of the conventional cell.", "The values leave out spin–orbit coupling.", "The remaining notes are on the crystal's structure and ground state.", "r²SCAN puts Cu's and Ag's filled d levels too high, so such a compound's gap is typically 0.6 to 1.1 eV too narrow, and can close."], "caution": "Some of these results are doubtful; see the notes after them.", "structure": {"cell": {"a": 19.97, "b": 3.934, "c": 7.288, "beta": 103.36}, "sites": [["Cu", "4i", 0.0506, 0, 0.155], ["Cu", "4i", 0.2888, 0, 0.5803], ["Zr", "4i", 0.3604, 0, 0.9678], ["Te", "4i", 0.252, 0, 0.2197], ["Se", "4i", 0.0719, 0, 0.8276], ["S", "4i", 0.4068, 0, 0.6901]], "relaxed_in": "r²SCAN", "starting_structure": "a calculated one from the Open Quantum Materials Database"}, "values": {"conductivity_W_per_m_K": null}, "ground_state": {"method": "r²SCAN", "program": "dft", "energy_above_hull_meV_per_atom": 44, "magnetic_order": "none"}, "notes_on_the_results": {"notes": ["The conductivity isn't settled, since at 600 K the calculated widths of its phonons are on average 8.2% of their frequencies, and we trust this perturbation theory only up to 8%. Without four-phonon scattering, whose calculated rates are unsure once they are so high, the mean width would be 4.8%. The fitted force constants give no imaginary phonon.", "The solution itself came to 1.12 W/(m K), as a mean over directions. That and the figures below may be far off, and count as no values. In our tests, crystals that were too anharmonic mostly came out at 0.4 to 0.9 times their measured conductivities, but CuI at 4 times. The force constants were fitted to the forces in 118 randomly displaced supercells, without the long-range forces of Born charges, for which the crystal's gap in r²SCAN is too narrow.", "By direction, the solution came to 0.97 W/(m K) along a, 1.76 along b and 0.56 along c, and its principal values are 0.54, 1.06 and 1.76. The lowest lies 11° from c.", "The heat capacity is 1.76 MJ/(m³ K). In displacements as large as classical thermal motion's, the cubic forces are 29% of the harmonic ones. The strongest bonds set that figure, which says little of a loosely held atom. Over all the modes, most of which carry little heat, the phonons' widths are on average 8.2% of their frequencies, and would be 4.8% without four-phonon scattering. Four-phonon collisions make 13% of the scattering of those that carry the heat.", "Half of the heat is carried by phonons below 31 cm⁻¹, and nine tenths below 72, in a spectrum that reaches 377 and whose widest gap runs from 281 to 360. Half is carried by free paths of over 19 nm, in modes that hold 0.66% of the heat capacity. Half is carried by phonons that are faster than 1.9 km/s, and half by those that live longer than 9.7 ps. These medians follow whichever modes still carry the heat, so more scattering can raise them. Those figures are of the mean over directions. In the worst one, half of the heat is carried by modes that hold 0.24% of the heat capacity, and the carriers' velocities have a median component that way of 1.1 km/s, and their lifetimes a median of 14 ps. In the best, those are 0.72%, 1.6 km/s and 5.9 ps.", "By frequency, 22% of the heat is carried below 20 cm⁻¹, and from there, in steps of 10 cm⁻¹, the shares are 26, 18, 11, 7, 4, 4, 2 and 1%, with 5% above 100. By branch, counted from the lowest at each wavevector, the first 6 carry 24, 34, 25, 5, 3 and 2%, and the other 30 together 7%.", "These are the 8 modes with the largest shares of the heat on this mesh of 810 wavevectors, each with its number of equivalent wavevectors, its frequency, speed and lifetime, and their joint share: branch 3 at q = (0, 1/15, 0), ×2, 24 cm⁻¹, 4.2 km/s, 29 ps, 3.7%; branch 2 at q = (1/3, 0, 0), ×2, 11 cm⁻¹, 1.9 km/s, 100 ps, 2.5%; branch 2 at q = (1/3, 1/15, 0), ×4, 19 cm⁻¹, 2.3 km/s, 40 ps, 2.5%; branch 2 at q = (0, 1/15, 0), ×2, 12 cm⁻¹, 2.1 km/s, 78 ps, 2.4%; branch 3 at q = (0, 1/15, 1/9), ×4, 28 cm⁻¹, 3.8 km/s, 13 ps, 2.3%; branch 3 at q = (1/3, 1/15, −1/9), ×4, 31 cm⁻¹, 3.5 km/s, 14 ps, 2.0%; branch 3 at q = (1/3, 0, −1/9), ×2, 21 cm⁻¹, 3.4 km/s, 24 ps, 1.9%; branch 3 at q = (1/3, 1/15, 0), ×4, 32 cm⁻¹, 3.7 km/s, 11 ps, 1.8%. The modes nearest Γ also stand for the longer waves that the mesh misses, so their shares, and those of the lowest frequencies, depend on the mesh.", "It would be 15% higher without four-phonon scattering, the same with one isotope of each element, and 1% lower by relaxation times, which treat every collision as resisting the flow. Tunnelling between modes gives 13% of it, or 0.14 W/(m K), which is left out of the shares of the heat above. Our own correction for the longest sound waves, which phono3py's mesh samples poorly, gives 12% of the conductivity. In grains of 100 nm, whose walls scatter every phonon, it is 0.88 W/(m K), or 79% as much. That includes 0.14 W/(m K) of tunnelling, which was calculated again with the walls' scattering added to the modes' widths. Of the heat in those grains, tunnelling aside, half is carried below 36 cm⁻¹ and nine tenths below 79, and the lowest three branches carry 78%. With tunnelling, the conductivity within such a grain is 0.72 W/(m K) along a, 1.41 along b and 0.45 along c. Tunnelling isn't calculated again for the mean values without four-phonon scattering and with one isotope of each element, but is held at 0.14 W/(m K).", "By the fitted force constants, the lowest optical mode at Γ is 50 cm⁻¹, moving the atoms mostly along b, with 29% of its kinetic energy on Cu (28% on Cu1), 29% on Zr, 22% on Se and 10% on Te; and the lowest mode of the waves that double the cell, at the zone-boundary point q = (1, 0, 0), is 21 cm⁻¹, moving the atoms mostly along c, with 39% of its kinetic energy on Te, 27% on Cu (23% on Cu2) and 19% on Zr. Under 40 cm⁻¹ the fit can be off by tens of cm⁻¹, and can hide a weak instability. A mode can be low because its atoms are heavy, so these shares needn't show which atom is held most loosely.", "At 600 K its phonons are strongly damped. Heat then also shifts their frequencies, which is left out, and can change the value by a third or more.", "A separate calculation of its harmonic spectrum, by frozen waves, found no imaginary mode at its own wavevectors."]}, "run_times": {"this_property": ["Drawing of randomly displaced supercells: 1 s on 4 vCPUs (AMD EPYC).", "r²SCAN single point, 122 runs: from 19 s (36 atoms, 3×3×3 k-mesh) to 2.5 min (36 atoms, 80 k-points) on 16 vCPUs, summing to 1.7 h.", "phono3py and FourPhonon, phonon Boltzmann transport with three-phonon scattering and randomly sampled four-phonon processes, after a fit of force constants to given forces (12 atoms, 810 three-phonon q-points): 5.7 min on 16 vCPUs (AMD EPYC).", "Together these used 29 vCPU-hours."]}}